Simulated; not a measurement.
{"formula": "Ba2ScSbO6", "space_group": "Fm-3m", "property": "doping limits", "method": {"name": "r²SCAN supercells of the charged native defects, at one k-point, corrected for their size, and set against HSE06's band edges", "program": "VASP 6.6.1, with our DFT code for the band edges and the permittivity, and pydefect 0.10.1 for the correction", "known_error": "Where two crystals' limits differed by 0.75 eV or more, the one with the lower value had reached the higher measured carrier density in 26 of 26 p-type pairs, mostly against three oxides, and 36 of 47 n-type ones, and in wide gaps the limits can be too hopeful by 0.7 eV or more."}, "notes": ["A limit is the Fermi level at which the first of these native defects costs nothing, and says nothing of whether a dopant dissolves or is shallow.", "The remaining notes are on the crystal's structure and ground state.", "The gap in r²SCAN is typically 20 to 30% too narrow, by our tests."], "caution": "Some of these results are doubtful; see the notes after them.", "structure": {"cell": {"a": 8.221}, "sites": [["Ba", "8c", 0.25, 0.25, 0.25], ["Sc", "4a", 0, 0, 0], ["Sb", "4b", 0.5, 0.5, 0.5], ["O", "24e", 0.257, 0, 0]], "relaxed_in": "r²SCAN", "starting_structure": "a calculated one from the Materials Cloud three-dimensional crystals database, as copied in the data set Massive Atomic Diversity"}, "values": {"host_band_gap_eV": 5.34, "p_type_limit_above_valence_band_eV": 0.65, "n_type_limit_below_conduction_band_eV": 1.6, "growth_for_these_limits": "the best for each doping"}, "ground_state": {"method": "r²SCAN", "program": "our DFT code", "energy_above_hull_meV_per_atom": 0, "magnetic_order": "none"}, "notes_on_the_results": {"notes": ["The limits are from vacancies of Ba, Sc, Sb and O; interstitial Ba, Sc, Sb and O; the antisites O on Ba, O on Sc, O on Sb, Ba on O, Sc on O, Sc on Ba, Sb on O, Sb on Ba, Sb on Sc, Ba on Sc and Sc on Sb. Net charges are in brackets, with any spin. With its electrons paired, each is taken at its usual charges, or, if it has none, at growing charges of both signs, up to one that is too great for it, and beyond 4 only as far as its ions' full charges lead. Unpaired electrons are tried where one of those states has a level for them. A listed state needn't be the defect's stable one anywhere in the gap, and at a high charge may include carriers that the host traps beside it. The supercell has 60 atoms, and its images lie 10.1 Å apart. There, at one mean-value k-point, away from Γ, VASP relaxed 121 defect structures with PBEsol, and then, with r²SCAN, each defect's best at each charge that it held. A relaxation stops, often at its first step in the second functional, once it is predicted to gain under 4 meV more in the first or 8 meV in the second, and that gain is counted. One that runs out of steps may have up to 50 meV left. The size correction (after Kumagai and Oba) uses a static permittivity of 20.", "Aligned by the mean electrostatic potential, HSE06's valence-band top lies 0.79 eV below r²SCAN's, and its conduction-band bottom 0.46 eV above r²SCAN's, whose gap is 4.09 eV with the supercell's settings. These values leave out spin–orbit coupling, which hardly changes the ground state's gap. The chemical potentials are bounded by the crystal's competing phases, calculated in our DFT code with r²SCAN at 0 K, and by O₂ at 1000 K and 1 bar, with free energies from CODATA and the NIST-JANAF tables. Any lower form of its own formula is ignored.", "p-type limit: 0.65 eV, counted from the valence-band top into the gap. With the Fermi level there, the O vacancy (2+) costs nothing. This is in the growth that favours p-type doping most, with chemical potentials, counted from the elements at 0 K, of −4.42 eV for Ba, −8.36 eV for Sc, −5.75 eV for Sb and −1.10 eV for O, in equilibrium with O₂ gas at 1000 K and 1 bar, solid BaO from the Materials Project and solid Ba₃Sc₂O₆ from OQMD.", "In that growth, with the Fermi level at the valence-band top, the formation energies, in the order in which the donors would pin it, are −1.30 eV for the O vacancy (2+), −0.84 eV for Sb on Sc (2+), 2.43 eV for Sc on O (5+), 2.71 eV for interstitial Sc (3+), 3.86 eV for Sc on O (4+, spin 1/2), 3.86 eV for Ba on O (4+), 1.03 eV for the O vacancy (+, spin 1/2), 6.03 eV for interstitial Sb (5+), 6.51 eV for Sb on O (5+), 6.23 eV for interstitial Sb (4+, spin 1/2), 7.50 eV for Sb on O (4+, spin 1/2), 6.27 eV for Sc on O (3+), 6.54 eV for Ba on O (3+, spin 1/2), 2.18 eV for Sc on Ba (+), 6.68 eV for interstitial Sb (3+), 2.35 eV for Sb on Sc (+, spin 1/2), 6.10 eV for interstitial Sc (2+, spin 1/2), 9.70 eV for Sb on O (3+), 6.59 eV for interstitial Ba (2+), 4.34 eV for Sb on Ba (+), 9.68 eV for Ba on O (2+), 9.71 eV for Sc on O (2+, spin 1/2), 9.76 eV for interstitial Sb (2+, spin 1/2), 11.84 eV for Sb on O (2+, spin 1/2), 6.45 eV for O on Sc (+), 7.22 eV for O on Sb (+, spin 1), 10.76 eV for interstitial Ba (+, spin 1/2), 12.41 eV for Sc on O (+), 14.18 eV for Ba on O (+, spin 1/2) and 14.20 eV for Sb on O (+). Around the O vacancy (2+), its nearest Sb (at first 2.00 Å away) moves about 0.15 Å outwards, and its nearest Sc (at first 2.11 Å away) moves about 0.2 Å outwards.", "n-type limit: 1.60 eV, counted from the conduction-band bottom into the gap. With the Fermi level there, the Sc vacancy (3−) and Sc on Sb (2−) cost nothing. This is in the growth that favours n-type doping most, with chemical potentials, counted from the elements at 0 K, of −3.02 eV for Ba, −6.18 eV for Sc, 0.00 eV for Sb and −2.89 eV for O, in equilibrium with elemental Sb and solid Ba₃Sb₂O₆ from the Materials Project.", "In that growth, with the Fermi level at the conduction-band bottom, the formation energies, in the order in which the acceptors would pin it, are −4.79 eV for the Sc vacancy (3−), −3.19 eV for Sc on Sb (2−), −2.12 eV for the Ba vacancy (2−), −4.57 eV for the Sb vacancy (5−), −1.61 eV for O on Ba (5−, spin 1/2), −1.12 eV for the Sb vacancy (4−, spin 1/2), −1.12 eV for O on Ba (4−), −0.48 eV for O on Sc (5−), 0.01 eV for O on Sb (5−), 0.22 eV for interstitial O (3−, spin 1/2), 0.32 eV for O on Sc (4−, spin 1/2), 0.45 eV for O on Sc (3−), 0.89 eV for O on Ba (3−, spin 1/2), 0.70 eV for interstitial O (2−), 2.47 eV for O on Sb (4−, spin 1/2), 1.05 eV for Ba on Sc (−), 1.07 eV for Sc on Sb (−, spin 1/2), 2.61 eV for O on Ba (2−), 3.18 eV for O on Sc (2−, spin 1/2), 5.11 eV for O on Sb (3−), 5.98 eV for Sb on O (3−), 3.07 eV for interstitial O (−, spin 1/2), 7.00 eV for Sb on O (2−, spin 1/2), 7.91 eV for O on Sb (2−, spin 1/2), 10.01 eV for Sc on O (2−, spin 1/2), 11.09 eV for Ba on O (2−), 6.14 eV for O on Ba (−, spin 1/2), 7.24 eV for Sb on O (−), 7.39 eV for O on Sc (−), 10.18 eV for Sc on O (−) and 11.76 eV for O on Sb (−, spin 1). For O on Sb (7−) there is only a rough estimate from PBEsol, by which it would pin the Fermi level later. Around the Sc vacancy (3−), its 6 nearest O (at first 2.11 Å away) move about 0.15 Å outwards.", "HSE06 often falls short in a gap this wide. DD-RSH-CAM, a hybrid whose exact exchange follows the crystal's screening in r²SCAN, puts the band edges 6.8 eV apart, by our DFT code and without spin–orbit coupling. In oxides that is often 0.5 eV or more too wide. With its edges in place of HSE06's, the same defects would give a p-type limit of 1.49 eV and an n-type limit of 2.25 eV. In our tests on four oxides and nitrides, published n-type limits lay within about 0.2 eV of DD-RSH-CAM's, and three p-type ones between the two hybrids'.", "O on Ba (2+), O on Ba (+), O on Sc (3+), O on Sc (2+), O on Sb (3+), O on Sb (2+), Sb on O (7+), Sb on O (6+), Sb on Ba (3+) and Sb on Ba (2+) are left out, since each doesn't hold that charge here, and takes electrons from the valence band or from distant atoms. Ba on O (4−), Ba on O (−) and Sc on O (3−) are left out, since each doesn't hold that charge here, and gives electrons to the conduction band or to distant atoms. Whether a defect holds a charge was tested only in PBEsol or r²SCAN, so a state that is left out might be held with the Fermi level between r²SCAN's band edge and HSE06's. The p-type limit lies beyond r²SCAN's own band edge, so such a state could pin the Fermi level sooner. One of the runs for O on Ba (4−) gave no usable energy, so a cheaper form may have been missed."]}, "run_times": {"this_property": ["Our DFT code, HSE06 single point (10 atoms, 4×4×4 k-mesh): 12 s on 16 vCPUs (Intel Xeon).", "Our DFT code, r²SCAN single point with band energies (10 atoms, 5×5×5 k-mesh, bands at 4 k-points): 8 s on 4 vCPUs (Intel Xeon).", "Our DFT code, r²SCAN DFPT Γ-point phonons, permittivity and Born charges with their ground state (10 atoms, 4×4×4 k-mesh, further k-points of its own for the field's response): 37 s on 4 vCPUs (AMD EPYC).", "pydefect, finite-size charge corrections, 184 runs: 2 to 6 s each on 4 vCPUs, summing to 8.8 min.", "Our DFT code, r²SCAN DFPT permittivity and Born charges with their ground state (10 atoms, 4×4×4 k-mesh, further k-points of its own for the field's response): 12 s on 4 vCPUs (Intel Xeon 6975P-C).", "Our DFT code, RPA@r²SCAN dielectric matrix at one q-point with its ground state (10 atoms, 4 k-points, 1,247 empty bands, 150 eV screening cutoff): 14 s on 16 vCPUs (Intel Xeon).", "Our DFT code, DD-RSH-CAM single point (10 atoms, 4×4×4 k-mesh): 24 s on 16 vCPUs (Intel Xeon).", "Its runs, timed or not, include those on the perfect crystal, and any on an element, but not those behind its hull of competing phases."]}}